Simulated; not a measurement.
{"formula": "Ni3PdSi4", "space_group": "P2_1/m", "property": "barrier to an atom's migration", "of": {"atom": "Si", "mechanism": "interstitial", "path": "the easiest"}, "method": {"name": "a search for hops in the learned potential PET-MAD, which gave no path to be calculated in r²SCAN", "program": "UPET 0.3.1 and ASE 3.30", "known_error": "For self-interstitials in our tests, plain r²SCAN was within 0.06 eV of the measured barrier in four pure metals, and 0.8 eV above it in platinum."}, "notes": ["Within one search, any second potential only recalculates the energies, with no atom moved, and its figures aren't given here."], "values": {"barrier_eV": null}, "structure": {"cell": {"a": 5.247, "b": 3.362, "c": 11.474, "beta": 90.28}, "sites": [["Ni", "2e", 0.0026, 0.25, 0.3509], ["Ni", "2e", 0.5063, 0.25, 0.4103], ["Ni", "2e", 0.5079, 0.25, 0.9006], ["Pd", "2e", 0.0063, 0.25, 0.8412], ["Si", "2e", 0.1786, 0.25, 0.5395], ["Si", "2e", 0.2023, 0.25, 0.0392], ["Si", "2e", 0.6615, 0.25, 0.2203], ["Si", "2e", 0.6766, 0.25, 0.6979]], "relaxed_in": "r²SCAN", "starting_structure": "an ordered model of a disordered alloy, made by putting other elements into a structure from the Materials Project or the Crystallography Open Database and relaxing it with the learned potential PET-OMat"}, "ground_state": {"method": "r²SCAN", "program": "dft", "energy_above_hull_meV_per_atom": 32, "magnetic_order": "none"}, "notes_on_the_results": {"notes": ["No barrier is given, since in the learned potential PET-MAD the atoms round the interstitial rearrange too far for it to be followed from site to site, which can be a sign that the crystal itself is unstable. That rests on structures that the potential relaxed and DFT didn't."]}, "run_times": {"this_property": ["The learned potential PET-MAD, relaxations and nudged elastic bands for an interstitial's hops, unfinished (65 atoms): 3.1 min on 16 vCPUs (AMD EPYC)."]}}